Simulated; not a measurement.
{"formula": "C4H6N4", "space_group": "C2/c", "property": "band gap", "method": {"name": "HSE06, without phonons or spin–orbit coupling, but for the values that name the coupling", "program": "dft", "known_error": ""}, "notes": ["HSE06's band edges were sought on its k-mesh, at points where the ground state's bands lie at or near their edges, and where its own levels pointed to a narrower gap. So a place that symmetry doesn't fix is usually taken from those bands, and is only rough.", "Coordinates of k are in the reciprocal axes of the conventional cell."], "structure": {"cell": {"a": 7.491, "b": 14.616, "c": 8.874, "beta": 103.96}, "sites": [["C", "8f", 0.0336, 0.2123, 0.3282], ["C", "8f", 0.0511, 0.4617, 0.8243], ["C", "8f", 0.064, 0.1269, 0.4054], ["C", "8f", 0.1035, 0.3763, 0.8975], ["H", "8f", 0.062, 0.2756, 0.3931], ["H", "8f", 0.0942, 0.4748, 0.3854], ["H", "8f", 0.0964, 0.0639, 0.6102], ["H", "8f", 0.1031, 0.1798, 0.6186], ["H", "8f", 0.2235, 0.0688, 0.9134], ["H", "8f", 0.2279, 0.1854, 0.9144], ["N", "8f", 0.0313, 0.0485, 0.3279], ["N", "8f", 0.0523, 0.2978, 0.8239], ["N", "8f", 0.1324, 0.1229, 0.5634], ["N", "8f", 0.2031, 0.3737, 0.0485]], "relaxed_in": "r²SCAN+rVV10", "starting_structure": "a measured one from the Crystallography Open Database"}, "values": {"band_gap_eV": 3.13, "gap_type": "indirect, but nearly direct", "valence_top_at": "Γ", "conduction_bottom_at": "near k = (0, 0.51, 0)", "least_direct_gap_eV": 3.15, "least_direct_gap_at": "near k = (0, 0.34, 0)", "band_gap_with_spin_orbit_eV": 3.13}, "ground_state": {"method": "r²SCAN+rVV10", "program": "dft", "energy_above_hull_meV_per_atom": 179, "band_gap_eV": 2.26, "magnetic_order": "none"}, "notes_on_the_results": {"notes": ["At their nearest, the two edges' k-points lie 0.22 Å⁻¹ apart.", "Spin–orbit coupling doesn't change the gap in r²SCAN on this structure, and so is taken not to change HSE06's.", "The remaining notes are on the crystal's structure and ground state.", "Its volume ends 6% smaller than in the measured structure from which it began. The calculation leaves out thermal and zero-point expansion."]}, "run_times": {"this_property": ["HSE06 single point with band energies (56 atoms, 3×3×3 k-mesh, bands at 7 k-points): 54 s on 16 vCPUs (Intel Xeon).", "r²SCAN single point, 2 runs (56 atoms): 8 s (3×3×3 k-mesh) and 20 s (90 k-points) on 16 vCPUs (Intel Xeon).", "r²SCAN single point with band energies, 4 runs (56 atoms, 3×3×3 k-mesh): from 11 s (bands at 16 k-points) to 26 s (bands at 65 k-points) on 16 vCPUs (Intel Xeon), summing to 60 s.", "r²SCAN+SOC single point with band energies (56 atoms, 3×3×3 k-mesh, with a search for the band edges over many further k-points): 49 s on 16 vCPUs (Intel Xeon).", "Together these used 51 vCPU-minutes.", "Of these, the runs added for a study of the band edges with spin–orbit coupling (methods run: r²SCAN, r²SCAN+SOC) used 37 vCPU-minutes.", "A calculation may also rest on runs that weren't added for it."]}}